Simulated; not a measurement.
{"formula": "ZrW2O8", "space_group": "Pmn2_1", "property": "lattice thermal conductivity", "of": {"temperature_K": 600}, "method": {"name": "the phonons' Boltzmann equation with three-phonon, four-phonon and isotope scattering, and wave-like tunnelling between branches, on forces from r²SCAN", "program": "The DFT code, phono3py 4.13 and FourPhonon 1.3, with our own scripts for the force constants", "known_error": "In our tests near 300 K, some in PBEsol, crystals that were too anharmonic for this method or had imaginary modes came out at 0.3 to 4 times the measured value."}, "notes": ["The crystal is taken as perfectly ordered, and any mixing of its elements on one kind of site, as in a solid solution, would usually lower the conductivity, and greatly if their masses differ widely.", "An element's sites are numbered in the order in which the structure lists them.", "Wavevectors q are in the reciprocal axes of the conventional cell.", "The values leave out spin–orbit coupling.", "The remaining notes are on the crystal's structure and ground state.", "In a wide-gap oxide of Ti, V, Nb, Ta, Mo or W, the gap in r²SCAN is typically 0 to 15% below the measured edge of absorption, by our tests."], "caution": "Some of these results are doubtful; see the notes after them.", "values": {"conductivity_W_per_m_K": null}, "structure": {"cell": {"a": 5.931, "b": 7.301, "c": 9.2}, "sites": [["Zr", "2a", 0, 0.2382, 0], ["W", "2a", 0, 0.0837, 0.4043], ["W", "2a", 0, 0.5363, 0.67], ["O", "2a", 0, 0.1288, 0.2139], ["O", "2a", 0, 0.2867, 0.5027], ["O", "2a", 0, 0.3404, 0.7933], ["O", "2a", 0, 0.7151, 0.7906], ["O", "4b", 0.2433, 0.4191, 0.0697], ["O", "4b", 0.2427, 0.9506, 0.4508]], "relaxed_in": "r²SCAN", "starting_structure": "a guess, made by putting other elements into another crystal's structure, and relaxing or resizing it with learned potentials"}, "ground_state": {"method": "r²SCAN", "program": "dft", "energy_above_hull_meV_per_atom": 46, "magnetic_order": "none"}, "notes_on_the_results": {"notes": ["The conductivity isn't settled, since at 600 K the calculated widths of its phonons are on average 22.0% of their frequencies, counting none as over 100%, and we trust this perturbation theory only up to 8%. Without four-phonon scattering, whose calculated rates are unsure once they are so high, the mean width would be 8.3%. The fitted force constants give no imaginary phonon.", "The solution itself came to 0.83 W/(m K), as a mean over directions. That and the figures below may be far off, and count as no values. In our tests, crystals that were too anharmonic mostly came out at 0.4 to 0.9 times their measured conductivities, but CuI at 4 times. The force constants were fitted to the forces in 70 randomly displaced supercells, with Born charges found by perturbation theory with r²SCAN.", "By direction, the solution came to 0.88 W/(m K) along a, 0.77 along b and 0.83 along c.", "The heat capacity is 2.07 MJ/(m³ K). In displacements as large as classical thermal motion's, the cubic forces are 19% of the harmonic ones. The strongest bonds set that figure, which says little of a loosely held atom. Over all the modes, most of which carry little heat, the phonons' widths are on average 22.0% of their frequencies, and would be 8.3% without four-phonon scattering. Four-phonon collisions make 55% of the scattering of those that carry the heat.", "Half of the heat is carried by phonons below 65 cm⁻¹, and nine tenths below 397, in a spectrum that reaches 1041 and whose widest gap runs from 417 to 726. Half is carried by free paths of over 0.35 nm, in modes that hold 5.1% of the heat capacity. Half is carried by phonons that are faster than 1.5 km/s, and half by those that live longer than 0.22 ps. These medians follow whichever modes still carry the heat, so more scattering can raise them.", "By frequency, in steps of 100 cm⁻¹ from zero, the shares of the heat are 60, 14, 9, 7, 1, 0, 0, 3 and 3%, with 3% above 900. By branch, counted from the lowest at each wavevector, the first 6 carry 12, 17, 8, 8, 3 and 2%, and the other 60 together 51%.", "These are the 8 modes with the largest shares of the heat on this mesh of 315 wavevectors, each with its number of equivalent wavevectors, its frequency, speed and lifetime, and their joint share: branch 2 at q = (1/9, 0, 0), ×2, 16 cm⁻¹, 2.6 km/s, 5.0 ps, 3.2%; branch 2 at q = (0, 0, 1/5), ×2, 19 cm⁻¹, 2.5 km/s, 4.0 ps, 2.8%; branch 2 at q = (1/9, 0, 1/5), ×4, 24 cm⁻¹, 2.3 km/s, 2.9 ps, 2.8%; branch 2 at q = (0, 1/7, 1/5), ×4, 23 cm⁻¹, 2.0 km/s, 2.5 ps, 1.8%; branch 1 at q = (1/9, 1/7, 0), ×4, 16 cm⁻¹, 1.7 km/s, 3.0 ps, 1.4%; branch 4 at q = (0, 0, 1/5), ×2, 35 cm⁻¹, 3.9 km/s, 0.78 ps, 1.4%; branch 1 at q = (1/9, 0, 1/5), ×4, 24 cm⁻¹, 2.0 km/s, 1.7 ps, 1.3%; branch 1 at q = (1/9, 1/7, 1/5), ×8, 22 cm⁻¹, 2.0 km/s, 0.94 ps, 1.2%. The modes nearest Γ also stand for the longer waves that the mesh misses, so their shares, and those of the lowest frequencies, depend on the mesh. The four-phonon rates are sampled at random, so the lifetime and share of a mode that is scattered mostly that way can be far off.", "It would be 26% higher without four-phonon scattering, the same with one isotope of each element, and the same by relaxation times, which treat every collision as resisting the flow. Tunnelling between modes gives 86% of it, or 0.71 W/(m K), which is left out of the shares of the heat above. In grains of 100 nm, whose walls scatter every phonon, it is 0.83 W/(m K), or 100% as much. That includes 0.71 W/(m K) of tunnelling, which was calculated again with the walls' scattering added to the modes' widths. Of the heat in those grains, tunnelling aside, half is carried below 67 cm⁻¹ and nine tenths below 401, and the lowest three branches carry 35%. With tunnelling, the conductivity within such a grain is 0.88 W/(m K) along a, 0.77 along b and 0.83 along c. Tunnelling isn't calculated again for the mean values without four-phonon scattering and with one isotope of each element, but is held at 0.71 W/(m K).", "By the fitted force constants, the lowest optical mode at Γ is 22 cm⁻¹, moving the atoms mostly along a, with 58% of its kinetic energy on W (49% on W2) and 34% on O (20% on O5); and the lowest mode of the waves that double the cell, at q = (0, 1/2, 0), is 6 cm⁻¹, moving the atoms mostly along a, with 60% of its kinetic energy on W (49% on W2 and 11% on W1) and 32% on O (15% on O4 and 11% on O5). Under 40 cm⁻¹ the fit can be off by tens of cm⁻¹, and can hide a weak instability. A mode can be low because its atoms are heavy, so these shares needn't show which atom is held most loosely.", "At 600 K its phonons are strongly damped. Heat then also shifts their frequencies, which is left out, and can change the value by a third or more. The widths and the four-phonon share may be too high, and the conductivity too low, since the crystal has stiff bonds, with phonons up to 1041 cm⁻¹, and where such bonds swing, as in a molecular ion, this method can overstate four-phonon scattering.", "In its harmonic spectrum, by frozen waves, a mode at Γ or on the zone's boundary is too soft, beside the calculation's noise, to be sure of its frequency or that it's real."]}, "run_times": {"this_property": ["Drawing of randomly displaced supercells: 3 s on 4 vCPUs (AMD EPYC).", "r²SCAN single point, 66 runs: from 6 s (88 atoms, 2 k-points) to 32 s (110 atoms, 6 k-points) on 16 vCPUs, summing to 16 min.", "r²SCAN single point, 8 runs: from 17 s (66 atoms, 2 k-points) to 32 s (110 atoms, 1 k-point) on 4 vCPUs (AMD EPYC), summing to 3.2 min.", "r²SCAN DFPT permittivity and Born charges with their ground state (22 atoms, 24 k-points, further k-points of its own for the field's response): 21 s on 16 vCPUs (AMD EPYC).", "phono3py and FourPhonon, phonon Boltzmann transport with three-phonon scattering and randomly sampled four-phonon processes, after a fit of force constants to given forces (22 atoms, 315 three-phonon q-points): 5.6 min on 16 vCPUs (AMD EPYC).", "Together these used 6.0 vCPU-hours."]}}